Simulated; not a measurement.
{"formula": "CeNiC2", "space_group": "Amm2", "property": "phonon-limited electrical resistivity", "method": {"name": "An attempt at harmonic phonons and their coupling to the electrons by linear response in r²SCAN, without spin–orbit coupling, and then at the Boltzmann equation, whose result our own script scales to the converged plasma energy", "program": "dft", "known_error": "In our tests it gave 0.35 to 1.6 times the measured resistivities of 37 compounds, and typically 0.85 times, but no crystal in those tests has f electrons among its bands."}, "notes": ["The remaining notes are on the crystal's structure and ground state.", "r²SCAN leaves the 4f electron of trivalent Ce at the Fermi level, which can make an insulator a metal. A partly filled 4f shell has several states in r²SCAN, and a calculation can end in one that is up to 0.1 eV per atom above the lowest.", "r²SCAN can give a metal moments that are too large, or that the real one lacks, and can choose the wrong order."], "caution": "Some of these results are doubtful; see the notes after them.", "values": {"resistivity_300K_microohm_cm": null}, "structure": {"cell": {"a": 3.87, "b": 4.506, "c": 6.047}, "sites": [["Ce", "2a", 0, 0, 0], ["Ni", "2b", 0.5, 0, 0.3943], ["C", "4e", 0.5, 0.1524, 0.7036]], "relaxed_in": "r²SCAN", "starting_structure": "a calculated one from the Materials Project"}, "ground_state": {"method": "r²SCAN", "program": "dft", "energy_above_hull_meV_per_atom": 0, "magnetic_order": "antiferromagnetic", "kind_of_order_is_decided_in_this_method": false}, "notes_on_the_results": {"notes": ["No value is given. The ground state has moments, which a run in PBEsol didn't keep, and this calculation is of the crystal without them.", "The run's numbers follow all the same. They may be far off.", "The DFT code relaxed the crystal again in r²SCAN, where its volume is 2.1% smaller. Linear response gave its harmonic phonons and their coupling to the electrons, on a mesh that stands for a supercell 11 Å wide. The electrons' smearing of 0.4 eV, with which the phonons were calculated, can hide a weak charge-density wave. For the sums over the Fermi surface, the phonons and their coupling were interpolated onto a much denser mesh.", "By the Boltzmann equation, phonons give a perfect crystal 183 μΩ cm at 300 K, as the inverse of its mean conductivity. It is 294 along a, 111 along b and 247 along c.", "Carriers, in r²SCAN: a plasma energy of 1.85 eV, 0.69 states per eV per atom at the Fermi level, and a root mean square speed of 0.16 × 10⁶ m/s. The plasma energy is a root mean square over directions. It is 1.37 along a, 2.48 along b and 1.48 along c.", "Scattering: λ = 0.51, and λ_tr = 0.49 with each collision counted by how much it turns the current. Half of λ_tr comes from phonons under 16.7 meV. The lifetime, by Drude's formula, is 7.84 fs.", "In μΩ cm, the resistivity is 1207 λ_tr over the square of the plasma energy in eV, times 0.94 for how fully 300 K excites the phonons, and times 1.12 for the rest: the current favours the states that scatter least, and the bands change within kT of the Fermi level. With only the temperature and the phonons' excitation changed, as in Ziman's formula, it rises by 0.368% per K at 300 K, and falls to 28.6 μΩ cm at 77 K, where that formula errs high. Half of the resistivity at 77 K comes from phonons under 14.0 meV.", "The mean free path, weighted by the current, is 1.86 nm. That is so short that a real crystal's resistivity would begin to saturate, below this value. A square wire 8 nm wide along b, the best of three directions at right angles, would have 122 μΩ cm, if its walls scatter every electron diffusely. Wires in other directions may differ: in our two tests on cubic metals, they gave up to 7% more in NiAl, and about twice as much in ReO₃.", "By Drude's formula, the resistivity is scaled from the plasma energy on the Fermi surface's mesh to the converged one. The mean free path isn't scaled, and its change with the mesh isn't given. With an eighth of the points on the mesh for the Fermi surface, the resistivity comes out within 1%, and the wire's differs by under 1%. The density of states on the mesh for the Fermi surface is 6% below the converged one, so λ is probably about as much too low. The figure that is given for the states at the Fermi level is the converged one, and not the mesh's. The phonons' own mesh wasn't refined. The phonons were calculated directly at none of the wavevectors that would double the primitive cell, so an instability there could be missed.", "Spin fluctuations are left out, and if they are strong here they would add to the resistivity. r²SCAN treats the f electrons of Ce as ordinary band electrons, which is wrong where they are nearly localised. Their repulsion, which is left out, makes them heavier and scatters the carriers, so the real resistivity may be several times higher. Spin–orbit coupling is left out, which may matter with Ce.", "The remaining notes are on the crystal's structure and ground state.", "Learned potentials relaxed some other structures of this formula and put them higher, and DFT didn't calculate them, so one may still be lower.", "The magnetic order is undecided, since the states that were compared may fill their orbitals differently."]}, "run_times": {"this_property": ["r²SCAN single point (4 atoms, 150 k-points): 4 s on 4 vCPUs (AMD EPYC).", "r²SCAN relaxation (4 atoms, 672 k-points, 6 steps): 17 s on 4 vCPUs (AMD EPYC).", "r²SCAN relaxation (4 atoms, 4,050 k-points, 2 steps): 12 s on 16 vCPUs (AMD EPYC).", "r²SCAN DFPT electron–phonon coupling with its ground state, Boltzmann resistivity and Eliashberg equations (4 atoms, 9×9×9 k-mesh, 3×3×3 q-mesh, 22×22×22 fine k- and q-mesh): 53 min on 16 vCPUs (AMD EPYC).", "Together these used 14 vCPU-hours."]}}